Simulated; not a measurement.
{"formula": "ThV2Si2C", "space_group": "P4/mmm", "property": "electric field gradients and quadrupole couplings", "method": {"name": "r²SCAN", "program": "dft", "known_error": "In our tests on 74 crystals, none a known magnet or with a U, 83 quadrupole couplings lay typically 10% from the measured ones, but small ones can be far off, and in four salts with nearly degenerate d orbitals Fe's Mössbauer splittings were mostly 1.6 to 3 times too large."}, "notes": ["The gradients are for atoms at rest. Vzz is the tensor's principal value of largest size. A coupling is the size of eQVzz/h, for the isotope's tabulated quadrupole moment Q (Stone, IAEA, INDC(NDS)-0833, 2021).", "Spin–orbit coupling is left out, which can move the gradients at and beside Th. In our tests it moved some heavy elements' by next to nothing, and Bi's in Bi₂Se₃ by over half.", "We haven't compared a gradient at Th with measurement, so the known error doesn't cover it.", "The gradients are those of the magnetic state, whose order, uneven filling of the orbitals or slight distortion can give a site a gradient or an asymmetry that the structure's symmetry forbids. Where it makes a site's atoms differ, the largest is given. An NQR line leaves out the hyperfine field of that order, which would split it.", "The remaining notes are on the crystal's structure and ground state.", "r²SCAN can give a metal moments that are too large, or that the real one lacks, and can choose the wrong order."], "caution": "Some of these results are doubtful; see the notes after them.", "structure": {"cell": {"a": 4.088, "c": 5.436}, "sites": [["Th", "1a", 0, 0, 0], ["V", "2e", 0, 0.5, 0.5], ["Si", "2h", 0.5, 0.5, 0.2213], ["C", "1b", 0, 0, 0.5]], "relaxed_in": "r²SCAN", "starting_structure": "a calculated one from the Alexandria database"}, "values": {"sites": {"Th": {"Vzz_1e21_V_per_m2": -31.8, "asymmetry": 0.0, "isotope": "229Th", "quadrupole_coupling_size_MHz": 2389, "highest_NQR_line_MHz": 717}, "V": {"Vzz_1e21_V_per_m2": -7.44, "asymmetry": 0.91, "Vzz_axis": "at right angles to c (towards a neighbouring C)", "isotope": "51V", "quadrupole_coupling_size_MHz": 9.36, "highest_NQR_line_MHz": 1.83}, "Si": {"Vzz_1e21_V_per_m2": 2.2, "asymmetry": 0.0}, "C": {"Vzz_1e21_V_per_m2": 1.95, "asymmetry": 0.0}}}, "ground_state": {"method": "r²SCAN", "program": "dft", "energy_above_hull_meV_per_atom": 0, "magnetic_order": "antiferromagnetic", "kind_of_order_is_decided_in_this_method": false}, "notes_on_the_results": {"notes": ["By Löwdin's projections, V's d orbitals hold 3.92 electrons, and dxy + dx²−y² − (dxz + dyz)/2 − dz² is +0.11, with z along the axis of Vzz. These counts move charge from anions to cations, so they compare only between sites with like neighbours, and to about 0.03 electron. A positive imbalance makes Vzz more positive, but uneven p orbitals, which aren't counted, often outweigh it.", "At Th, Si and C, a coarser mesh of k-points may change the gradient by up to a quarter, or by 0.04 × 10²¹ V/m² where it is small.", "Where the asymmetry is near 1, Vzz's sign and axis say little.", "The remaining notes are on the crystal's structure and ground state.", "The magnetic order is undecided, since the lowest states are too close to rank with confidence."]}, "run_times": {"this_property": ["r²SCAN single point with electric field gradients, 2 runs (12 atoms, spin-polarised): 25 s (486 k-points) and 32 s (968 k-points) on 16 vCPUs (Intel Xeon).", "r²SCAN single point (12 atoms, 576 k-points, spin-polarised): 22 s on 16 vCPUs (Intel Xeon).", "Together these used 21 vCPU-minutes."]}}